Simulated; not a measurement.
{"title": "A matched pair for the selective deposition of HfO₂: HfI₄, with no inhibitor, on Mo(110) and on SiO₂", "precursor": "HfI₄ [hafnium tetraiodide]", "series": ["Selective deposition: HfI₄ [hafnium tetraiodide], with no inhibitor, on two surfaces. The first is each member in turn, and the second is amorphous SiO₂ with 4.1 OH per nm²", "Selective deposition: each precursor, with no inhibitor, on two surfaces. The first is bare Mo(110), and the second is amorphous SiO₂ with 4.1 OH per nm²"], "method": "Plane-wave PAW DFT, on periodic slabs. Learned potentials quenched any glass and proposed the poses and paths, and r²SCAN+rVV10 refined the lowest, so it gives the structures, bond lengths and charges. The other functionals' energies are single points on those structures, with hybrids only where the slab has a gap. A lower pose or path may exist, and only a few sorts of first reaction were searched.", "known_errors": "Such calculations failed our test of whether they predict a measured selectivity. A kinetic rule, which we fixed beforehand, turned their energies into a call of growth on one surface, on the other, or with no selectivity. It was right for 22 of 50 published cases (44%), where always saying “no selectivity” is right for 25. Of the 25 selective cases it got 6 and had 3 backwards, and it called 9 of the other 25 selective. Where all the functionals agreed it was right for 19 of 38. On 24 further cases it got 11, as does that same guess. This tests the slabs, the energies and that rule together, and says nothing of any one energy's accuracy. The simpler comparisons of rates that are given here weren't tested themselves, and neither they nor the methods' agreement should be read as a forecast of whether or where a film grows. Each surface is one small, ideal patch, which is taken to stay as it is. A rate is that of the most reactive site that was found, however scarce, so a face with few such sites can seem as reactive as one with many. Steps, grain boundaries, dirt, later reactions, the precursor's decomposition in the gas and the growth of nuclei are left out, so a ratio of first steps' rates isn't a film's selectivity. This method's transition states missed our check against measurements: r²SCAN+rVV10 put 18 of 19, mostly of small molecules on silicon and metals, lower against the gas than experiments do, and was off by 0.38 eV on average (76% of their mean size, or 3.7 decades in a rate at 250 °C), and rev-vdW-DF2 by 0.30 eV (59%). A second check judged r²SCAN+rVV10's mean errors by pass marks that we fixed beforehand. Its measurements are mostly of small molecules, and its desorptions mostly of weakly bound ones, near 200 K. The 55 free-energy barriers to desorption from metals were 22% off, mostly too high, which passes, but is no better than guessing one value for all (rev-vdW-DF2 was 30% off, mostly too low, and misses). Without Au and Ag r²SCAN+rVV10's error is 32%, which would miss. The 31 on bare oxides and graphite were 18% off, which passes (rev-vdW-DF2 was 29% off, and misses). The 20 prefactors of desorption were 1.5 decades off, mostly too high, which only just passes, but is no better than guessing one value for all. The 16 free-energy barriers to a first reaction on metals were 26% off, mostly too low, which misses (rev-vdW-DF2 was 26% off, mostly too low, and misses). The 14 free-energy barriers to a layer's decomposition on metals were 51% off, mostly too high, which misses, and is no better than guessing one value for all (rev-vdW-DF2 was 50% off, and misses). The worst was four times too high, in a perfect layer that left its fragments no free site, and 3 more layers gave no value. The 10 chances that a precursor reacts at a collision were 4.2 decades off, too high in 8, which misses, and is no better than guessing one value for all (rev-vdW-DF2 was 4.0 decades off, too high in 8, and misses). About half of those references are our estimates from the dose that saturates a face, whereas the calculation is for its best site. The 12 chances that H₂ or CH₄ reacts at a collision with a metal were 1.6 decades off, too high in 12, which passes (rev-vdW-DF2 was 1.0 decades off, too high in 10, and passes). The 43 full layers' densities were 27% off, which misses. On metals the outcome was right for 42 of 43 molecules that react on heating, and 18 of 27 that leave whole, which misses. Another 5 of its slowest cases hadn't ended. No rate was checked for a precursor of Mo, Ru or Hf, on a native oxide, or for any precursor on a layer. The SiO₂ slab isn't in its lowest form. The values here count from the slab as it was prepared, unless they say otherwise.", "definitions": "Energies are electronic ones, in eV, with no zero-point term. A binding energy, a top and a reaction energy count from the surface and the molecule apart, and are negative where they lie lower. A reaction's top is its highest saddle, or what stands in for one, and its products may lie higher still. Its barrier is that top above the whole molecule's bound state, as it's given. No barrier was searched between that state and the gas or a path's start, so the desorption barrier is taken as the binding's size. A reaction's values are those of the site where its path was followed, and its product may lie lower at another. A table of the fastest reaction's rates takes each method's own fastest at each temperature. A star marks what is bound to the surface, and ·H a molecule or ligand that has taken up a hydrogen.", "rates": {"about": "Rates are by transition-state theory, from each named method's energies on r²SCAN+rVV10's structures, with a value for each temperature. The spread is the range of the methods' logarithms. rev-vdW-DF2 and optB88-vdW are close kin, so their agreement shows little. Gases are ideal, with their translation, rigid rotation, symmetry number and spin. Calculated vibrations are r²SCAN+rVV10's harmonic ones, of the whole molecule and of the surface's light atoms that it engages. A small imaginary one counts as real, and any under 50 cm⁻¹ is raised to that. Every site is taken to cover 0.2 nm², to match the calculated one, to ignore its neighbours and to trap each molecule that strikes it while it's empty. Desorption follows from that by detailed balance. “At once” marks a constant over kT/h, about 10¹³ s⁻¹, where this theory fails and no spread is given. A reaction's rate is how fast an unreacted site is converted for good, if that were its only reaction. A product can fall back until its by-product leaves, or until a further step uses it up, which is assumed to take a second. Only the time that a site spends unreacted is counted, so a rate can exceed that step's. The rate includes the wait for a molecule, so it can't exceed the collisions, and methods that all reach that limit may still differ on the barrier. Tunnelling, other conformers and a weakly bound molecule's free gliding are left out, so the spread isn't the whole error. These are single steps on an ideal face, and not rates of growth.", "celsius": [150, 250, 350], "pressures_Pa": {"precursor": 10}}, "surfaces": {"Mo(110)": {"is": "bare Mo(110)", "work_function_eV": {"r²SCAN+rVV10": 4.74}}, "SiO₂": {"is": "amorphous SiO₂ with 4.1 OH per nm²", "note": "This is one patch of 1.5 nm² of one glass, whose sites differ from each other and from other patches'. It has strained small rings, and hollows about 5 Å deep.", "its_form_here": "These are the values of another form of the surface, 0.02 eV below the prepared one in r²SCAN+rVV10, to which it relaxed once a molecule was taken off.", "slab's_band_edges_from_the_vacuum_eV": {"r²SCAN+rVV10": {"highest_filled": -7.92, "lowest_empty": -1.74}, "HSE06-D3(BJ)": {"highest_filled": -8.86, "lowest_empty": -1.55}}}}, "precursor_on_the_clean_surfaces": {"Mo(110)": {"cell": "1.12 nm², 64 atoms before the gas, 3×3 k-points and 510 eV", "whole_molecule": {"held_by": "4 bonds between its Hf and the face's Mo and 10 bonds between its I and the face's Mo", "shortest_distances_Å": {"its Hf to the face's Mo": 2.73, "its I to the face's Mo": 2.81}, "its_most_stretched_bond": "Hf–I, by 19%", "bader_charge_of_the_bound_molecule_e": -0.82, "binding_energy_eV": {"r²SCAN+rVV10": -5.7, "rev-vdW-DF2": -5.21, "optB88-vdW": -4.99, "spread": "0.71 eV (12%)"}, "vibrations": "calculated", "desorption": {"log10_prefactor_per_second_at_250_C": 17.6, "log10_rate_constant_per_second": {"r²SCAN+rVV10": [-49.0, -36.3, -27.6], "rev-vdW-DF2": [-43.2, -31.5, -23.6], "optB88-vdW": [-40.5, -29.4, -21.9], "spread": [8.5, 6.9, 5.7]}}}, "fastest_reaction_by_r²SCAN+rVV10_at_250_C": {"equation": "HfI₄ → HfI₃* + I*", "doubts": ["Some of these results are doubtful; see the notes after them."], "sort": "scission of its Hf–I bond", "bader_charge_of_the_gas's_atoms_at_its_end_e": -0.68, "reaction_energy_eV": {"r²SCAN+rVV10": -5.37, "rev-vdW-DF2": -4.87, "optB88-vdW": -4.69, "spread": "0.68 eV (13%)"}, "vibrations": "calculated", "notes_on_the_results": {"doubts": ["No barrier was found on the path to its product. By r²SCAN+rVV10 at 250 °C its product mostly falls back, so its rate rests on the assumed further step, and would be higher if that is quicker, as when its parts move apart on the metal or one of them desorbs.", "Its reaction energy is that of a lower form of the product, to which no way was calculated."]}}, "log10_rate_of_the_fastest_reaction_per_site_per_second": {"r²SCAN+rVV10": [-4.0, -3.3, -2.7], "rev-vdW-DF2": [-4.1, -3.4, -2.8], "optB88-vdW": [-3.6, -3.0, -2.5], "spread": [0.5, 0.4, 0.3]}}, "SiO₂": {"cell": "1.45 nm², 101 atoms before the gas, 1×1 k-points and 540 eV", "whole_molecule": {"held_by": "2 bonds between its Hf and the face's O and 1 hydrogen bond between its I and the face's H", "shortest_distances_Å": {"its Hf to the face's O": 2.27, "its I to the face's H": 2.64}, "its_most_stretched_bond": "Hf–I, by 6%", "bader_charge_of_the_bound_molecule_e": -0.02, "binding_energy_eV": {"r²SCAN+rVV10": -1.35, "rev-vdW-DF2": -1.09, "optB88-vdW": -1.35, "HSE06-D3(BJ)": -1.64, "ωB97M-V": -1.52, "spread": "0.55 eV (41%)"}, "vibrations": "calculated", "desorption": {"log10_prefactor_per_second_at_250_C": 18.6, "log10_rate_constant_per_second": {"r²SCAN+rVV10": [3.4, 6.3, 8.3], "rev-vdW-DF2": [6.5, 8.8, 10.4], "optB88-vdW": [3.4, 6.3, 8.3], "HSE06-D3(BJ)": [0.0, 3.5, 5.9], "ωB97M-V": [1.4, 4.7, 6.9], "spread": [6.5, 5.3, 4.5]}}}, "fastest_reaction_by_r²SCAN+rVV10_at_250_C": {"equation": "O–H* + HfI₄ → O–HfI₃* + HI", "sort": "exchange of its I with the face's O–H", "lengths_at_its_top_Å": {"O–H, parting": 1.35, "H–I, forming": 1.8, "Hf–O, forming": 2.02}, "barrier_eV": {"r²SCAN+rVV10": 0.54, "rev-vdW-DF2": 0.51, "optB88-vdW": 0.49, "HSE06-D3(BJ)": 0.7, "ωB97M-V": 0.7, "spread": "0.21 eV (39%)"}, "top_eV": {"r²SCAN+rVV10": -0.81, "rev-vdW-DF2": -0.58, "optB88-vdW": -0.86, "HSE06-D3(BJ)": -0.94, "ωB97M-V": -0.83, "spread": "0.36 eV (44%)"}, "reaction_energy_with_the_by_product_in_the_gas_eV": {"r²SCAN+rVV10": -0.58, "rev-vdW-DF2": -0.41, "optB88-vdW": -0.64, "HSE06-D3(BJ)": -0.67, "ωB97M-V": -0.8, "spread": "0.39 eV (67%)"}, "the_same_with_the_product_settled_to_a_lower_form_which_the_rates_do_not_use_eV": {"r²SCAN+rVV10": -0.7, "rev-vdW-DF2": -0.58, "optB88-vdW": -0.75, "HSE06-D3(BJ)": -0.79, "ωB97M-V": -0.87, "spread": "0.29 eV (41%)"}, "desorption_barrier_of_the_by_product_eV": {"r²SCAN+rVV10": 0.32, "rev-vdW-DF2": 0.29, "optB88-vdW": 0.37, "HSE06-D3(BJ)": 0.41, "ωB97M-V": 0.3, "spread": "0.12 eV (38%)"}, "vibrations": "calculated", "log10_prefactor_per_second_at_250_C": 13.8}, "log10_rate_of_the_fastest_reaction_per_site_per_second": {"r²SCAN+rVV10": [4.0, 3.9, 3.9], "rev-vdW-DF2": [4.0, 3.9, 3.7], "optB88-vdW": [4.0, 3.9, 3.9], "HSE06-D3(BJ)": [4.0, 3.9, 3.9], "ωB97M-V": [4.0, 3.9, 3.9], "spread": [0.0, 0.0, 0.2]}}}, "comparison": {"about": "These are calculated steps on ideal slabs, and no forecast of whether or where a film grows, even where the methods agree. A rule that we built on such steps called 22 of 50 published cases of selective deposition rightly (44%), where always saying “no selectivity” gets 25. What follows comes from the same states as the rates above. The precursor's uptake is how often an empty site gains it for at least a second. Where the bound molecule stays that long, every collision is assumed to count, less any that a calculated saddle before that state turns back. Otherwise it's the collisions times the chance of its likeliest reaction that leaves its central atom there. It has a range where a product can fall back or carry that atom off, or where the whole molecule, if it ignored its neighbours, would fill most sites but leaves within a second, as the further step that uses that state up takes a second or no time. Where r²SCAN+rVV10 has a by-product leave within that second, its calculated exit is the further step, and gives no range.", "log10_of_the_precursor's_uptake_on_Mo(110)_over_that_on_SiO₂": {"r²SCAN+rVV10": [0.0, 0.0, 0.0], "rev-vdW-DF2": [0.0, 0.0, 0.2], "optB88-vdW": [0.0, 0.0, 0.0], "spread": [0.0, 0.0, 0.2]}, "at_250_C": "By r²SCAN+rVV10, on Mo(110) the precursor binds by 5.7 eV and stays, and is assumed to be taken up at every collision, which is an upper limit, as any barrier on its way in is left out. On SiO₂ the precursor is taken up by reacting (O–H* + HfI₄ → O–HfI₃* + HI), at about 10^4 s⁻¹. Its calculated uptake is within tenfold on the two by all 3 methods. It's over 1 s⁻¹ on both by all 3 methods."}, "run_times": {"about": "Measured hours of all the calculations that this pair draws on, most of which other records share. A card is a GPU.", "programs": ["dft", "dft", "PET-MAD-S 1.6.0", "simple-dftd3 1.7"], "r²SCAN+rVV10": {"core_hours": 55.61}, "rev-vdW-DF2": {"core_hours": 9.93}, "optB88-vdW": {"core_hours": 7.7}, "HSE06-D3(BJ)": {"core_hours": 0.84, "card_hours": 0.03}, "ωB97M-V": {"core_hours": 6.67, "card_hours": 0.06}, "searches, and other runs": {"core_hours": 40.04, "card_hours": 0.03}}}